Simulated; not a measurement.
{"formula": "Y2CuAu4Ga3", "space_group": "P-4m2", "property": "relaxed structure and formation energy", "method": {"name": "r²SCAN", "program": "our DFT code", "known_error": "On alloys and other crystals with few anions or none in our tests, it missed measured formation enthalpies by 0.05 eV per atom and volumes by 1.5% on average. Its competing phases and elements may have used any of our builds. Put on one zero, their energies agreed within 0.13 meV per atom in nine of ten, but about one magnetic run in fifty ended in another state."}, "notes": ["A learned potential took the relaxation's first steps, and DFT finished it. No distortion of lower symmetry was looked for, except any that an order of spins or orbitals brings, so the crystal may be unstable against one.", "The values with spin–orbit coupling rest on a further run, with no atom moved. All the others leave it out. In our tests on six compounds, our DFT code and VASP differed by 0.01 eV per atom on average in the coupling's effect on the formation energy.", "The hull is built from a list of measured and predicted phases of these elements, in the same method. Most of those were relaxed by a learned potential and then loosely by DFT, which in a few left the potential's cell as it was.", "In our tests the cohesive energies of 22 transition metals missed by 0.4 eV per atom on average, and a compound carries its elements' errors in proportion.", "The states at the Fermi level are averaged over about 0.1 eV.", "A label such as Au1 counts that element's sites, in the structure's order.", "The formation energy is relative to hcp Y (ferromagnetic in r²SCAN, unlike the real metal; the moments lower that metal by about 40 meV per Y atom), fcc Cu, fcc Au and α-Ga.", "Our list of phases has no other structure of this formula, so none was compared."], "values": {"formation_energy_eV_per_atom": -0.589, "energy_above_hull_meV_per_atom": 54, "cohesive_energy_eV_per_atom": 4.02, "band_gap_eV": 0.0, "states_at_fermi_level_per_eV_per_atom": 0.5, "unenhanced_sommerfeld_coefficient_mJ_per_K2_per_mol_of_atoms": 1.17, "density_g_per_cm3": 10.65, "volume_Å3_per_atom": 19.31, "magnetic_order": "none", "formation_energy_with_spin_orbit_eV_per_atom": -0.614, "band_gap_with_spin_orbit_eV": 0.0, "states_at_fermi_level_with_spin_orbit_per_eV_per_atom": 0.52, "dimensions_of_bonding": 3, "is_polar": false, "nearest_neighbours_Å": {"Au–Ga": 2.45, "Cu–Au": 2.55, "Y–Au": 3.25}, "neighbours": {"Y": "8 Au (4 at 3.25 and 4 at 3.44 Å), 6 Ga (4 at 3.28 and 2 at 3.34 Å) and 2 Cu at 3.34 Å", "Cu": "4 Au at 2.55 Å, 4 Ga at 3.03 Å and 4 Y at 3.34 Å [distorted cuboctahedron]", "Au1 and Au2": "4 Ga at 2.57 Å, 4 Au at 3.03 Å and 4 Y at 3.44 Å [distorted cuboctahedron]", "Au3": "3 Ga (1 at 2.45 and 2 at 2.55 Å), 2 Cu at 2.55 Å and 4 Y at 3.25 Å", "Ga1": "4 Au at 2.55 Å, 4 Cu at 3.03 Å and 4 Y at 3.34 Å [distorted cuboctahedron]", "Ga2": "5 Au (1 at 2.45 and 4 at 2.57 Å) and 4 Y at 3.28 Å"}, "lowest_mixture_of_other_formulas": [{"formula": "YAu2Ga2", "space_group": "P4/nmm", "share_of_atoms": 0.667, "formation_energy_eV_per_atom": -0.667, "structure_is_from": "OQMD"}, {"formula": "YAu2", "space_group": "I4/mmm", "share_of_atoms": 0.2, "formation_energy_eV_per_atom": -0.919, "structure_is_from": "the Materials Project"}, {"formula": "Cu3Ga", "space_group": "P6_3/mmc", "share_of_atoms": 0.133, "formation_energy_eV_per_atom": -0.105, "structure_is_from": "the Materials Project"}], "energy_above_that_mixture_meV_per_atom": 54}, "structure": {"cell": {"a": 4.282, "c": 10.529}, "sites": [["Y", "2g", 0, 0.5, 0.2438], ["Cu", "1a", 0, 0, 0], ["Au", "1c", 0.5, 0.5, 0.5], ["Au", "1d", 0, 0, 0.5], ["Au", "2g", 0, 0.5, 0.868], ["Ga", "1b", 0.5, 0.5, 0], ["Ga", "2g", 0, 0.5, 0.6358]], "relaxed_in": "r²SCAN", "before_relaxation": {"source": "a calculated one from the Alexandria database", "space_group": "P-4m2", "cell": {"a": 4.293, "c": 10.819}, "sites": [["Y", "2g", 0, 0.5, 0.2468], ["Cu", "1a", 0, 0, 0], ["Au", "1c", 0.5, 0.5, 0.5], ["Au", "1d", 0, 0, 0.5], ["Au", "2g", 0, 0.5, 0.8637], ["Ga", "1b", 0.5, 0.5, 0], ["Ga", "2g", 0, 0.5, 0.635]]}}, "notes_on_the_results": {"notes": ["No lower state came from starting with parallel or opposed spins."]}, "run_times": {"relaxation_and_ground_state": ["The learned potential PET-MAD, first guess at the structure, which DFT may not use (10 atoms): 12 s on 4 vCPUs (AMD EPYC).", "Our DFT code, r²SCAN single point, 8 runs (10 atoms): from 22 s (196 k-points, light settings) to 54 s (192 k-points, spin-polarised, light settings) on 4 vCPUs (Intel Xeon), summing to 4.7 min.", "Our DFT code, r²SCAN single point, 4 runs (20 atoms, spin-polarised, light settings): from 29 s (98 k-points) to 62 s (96 k-points) on 16 vCPUs (Intel Xeon), summing to 2.7 min.", "Our DFT code, r²SCAN relaxation (10 atoms, 196 k-points, 5 steps): 54 s on 4 vCPUs (Intel Xeon).", "Our DFT code, r²SCAN relaxation (10 atoms, 432 k-points, 5 steps): 21 s on 16 vCPUs (Intel Xeon).", "Our DFT code, r²SCAN single point with band energies (10 atoms, 256 k-points, bands at 115 k-points): 25 s on 16 vCPUs (Intel Xeon).", "Our DFT code, r²SCAN single point with density of states (10 atoms, 147 k-points, 1,176-point k-mesh for the density of states): 17 s on 16 vCPUs (Intel Xeon).", "Our DFT code, r²SCAN+SOC single point with density of states (10 atoms, 147 k-points, 1,176-point k-mesh for the density of states): 1.9 min on 16 vCPUs (Intel Xeon).", "Together these used 1.9 vCPU-hours."]}}